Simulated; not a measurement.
{"formula": "NaPbO(AsO4)", "space_group": "C2/c", "property": "effective masses", "method": {"name": "r²SCAN without spin–orbit coupling or phonons, as the bare bands' conductivity masses, averaged over each edge's carriers at 300 K", "program": "The DFT code and BoltzTraP2 26.3.1", "known_error": "We have no test on bands as narrow as its holes', whose masses depend strongly on the functional, and whose real carriers often hop as small polarons, while in our tests the electrons' masses of 12 semiconductors were 8% off HSE06's."}, "notes": ["A carrier's mass is the harmonic mean over directions.", "The distance to the next band is the least at one k-point, among the states within 0.1 eV of the edge.", "Coordinates of k are in the reciprocal axes of the conventional cell.", "The remaining notes are on the crystal's structure and ground state.", "The gap in r²SCAN is typically 20 to 30% too narrow, by our tests."], "caution": "Some of these results are doubtful; see the notes after them.", "structure": {"cell": {"a": 7.024, "b": 9.234, "c": 7.379, "beta": 113.8}, "sites": [["Na", "4e", 0, 0.338, 0.25], ["Pb", "4a", 0, 0, 0], ["As", "4e", 0, 0.6793, 0.25], ["O", "4e", 0, 0.0942, 0.25], ["O", "8f", 0.1184, 0.2162, 0.6368], ["O", "8f", 0.1698, 0.4326, 0.9214]], "relaxed_in": "r²SCAN", "starting_structure": "a calculated one from the Alexandria database"}, "values": {"electron_mass_mₑ": 0.47, "electron_masses_by_direction_mₑ": {"at 5° from c": 0.42, "along b": 0.48, "at 5° from the normal to the bc plane": 0.51}, "electron_density_of_states_mass_mₑ": 0.45, "effective_density_of_conduction_states_at_300_K_per_cm3": 7.7e+18, "conduction_bottom_at": "Γ", "distance_to_the_next_conduction_band_eV": 2.63, "hole_mass_mₑ": 3.9, "hole_masses_by_direction_mₑ": {"at 19° from c": 2.2, "at 19° from the normal to the bc plane": 4.5, "along b": 10}, "hole_density_of_states_mass_mₑ": 7.1, "effective_density_of_valence_states_at_300_K_per_cm3": 4.7e+20, "valence_top_at": "Γ", "distance_to_the_next_valence_band_eV": 0.13}, "ground_state": {"method": "r²SCAN", "program": "dft", "energy_above_hull_meV_per_atom": 10, "magnetic_order": "none"}, "notes_on_the_results": {"notes": ["HSE06 puts the valence top at zone-boundary point k = (0.5, 0.5, 0), so the holes' masses may differ from these."]}, "run_times": {"this_property": ["r²SCAN single point with band energies, 5 runs (16 atoms, 45 k-points): from 6 s (bands at 88 k-points) to 20 s (bands at 320 k-points) on 16 vCPUs, summing to 67 s.", "BoltzTraP2, band interpolation and Boltzmann transport (16 atoms, 7 bands, 477 irreducible k-points): 9 s on 4 vCPUs (AMD EPYC).", "Together these used 18 vCPU-minutes."]}}